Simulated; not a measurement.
{"series": "The cleavage of hcp crystals on (0 0 0 1)", "what_changes": "the crystal", "about": "These values are gathered from the members' own records, and the series may have further members that aren't given here. A pair of members is compared in the methods that have both. The methods disagree on it if two put it in opposite orders, each by more than any stated margin, and it's otherwise too close to tell if one is within that margin. Signs are counted likewise. A percentage is null where the mean size is within the margin. Agreement between methods doesn't show that they're right.", "quantities": [{"quantity": "the lowest relaxed work of separation, in J/m²", "methods_and_checks": [{"for": ["Be", "Mg", "Sc", "Ti", "Zn", "Y", "Zr", "Ru", "Cd", "Hf", "Re", "Os"], "about": "The work of separation is the energy to part the crystal at a cut, per unit area, and so is the sum of the two new faces' energies. The rigid one moves the two sides apart with no atom relaxed, and the traction is its slope with the opening. r²SCAN relaxed a member in VASP 6.6.1 (a patched build), and any other functional is a single point on its structures, strained to its own lattice but for HSE06 and r²SCAN+rVV10. The main method missed its check against published measurements, most of them taken from abstracts or at second hand: Griffith's toughness was off by 64% (1.3 MPa√m) at the median of 12 measured planes of metallic crystals, and too low in 9, as plastic flow adds to the real one, and the order was right in 60% of the pairs whose measurements differ by over 30%. The plane of lowest toughness was one that is seen to cleave most readily in 36 of 47 crystals."}, {"for": ["Co"], "about": "The work of separation is the energy to part the crystal at a cut, per unit area, and so is the sum of the two new faces' energies. The rigid one moves the two sides apart with no atom relaxed, and the traction is its slope with the opening. PBEsol relaxed a member in VASP 6.6.1 (a patched build), and any other functional is a single point on its structures, strained to its own lattice but for HSE06 and r²SCAN+rVV10. The main method missed its check against published measurements, most of them taken from abstracts or at second hand: Griffith's toughness was off by 64% (1.3 MPa√m) at the median of 12 measured planes of metallic crystals, and too low in 9, as plastic flow adds to the real one, and the order was right in 60% of the pairs whose measurements differ by over 30%. The plane of lowest toughness was one that is seen to cleave most readily in 36 of 47 crystals."}], "members": [{"member": "Be", "r2SCAN": 3.64, "PBEsol": 3.91, "RPBE": 3.26, "r2SCAN+rVV10": 3.99}, {"member": "Mg", "r2SCAN": 1.217, "PBEsol": 1.229, "RPBE": 0.986, "r2SCAN+rVV10": 1.382}, {"member": "Sc", "note": "r²SCAN gives the unstrained Sc moments of up to 0.26 μB, which lower it by 31 meV an atom. It isn't a ferromagnet, so that was taken as the functional's error, and its own atoms were given no moments.", "r2SCAN": 2.77, "PBEsol": 2.8, "RPBE": 2.35, "r2SCAN+rVV10": 3.02}, {"member": "Ti", "note": "From either of two starts, a single point for PBEsol's value kept under half the moments of the state that it repeats, so it may be another magnetic state's. In r²SCAN this structure is unstable, or nearly so, even with no load: its lowest phonon is 0.85i THz at q = (0.667, -0.333, 0.5), and its stiffness's least eigenvalue 52 GPa. So the values are those of a crystal that may distort only as far as its cell and symmetry allow. r²SCAN gave the host's atoms at the faces moments of up to 0.83 μB, though the crystal isn't a magnet. It tends to overstate metals' magnetism. Real hcp Ti is stable, but its calculated phonon at H is slightly imaginary. ", "r2SCAN": 3.96, "PBEsol": 4.36, "RPBE": 3.61, "r2SCAN+rVV10": 4.35}, {"member": "Co", "PBEsol": 5.08, "r2SCAN": 4.39, "RPBE": 3.78, "r2SCAN+rVV10": 5.08}, {"member": "Zn", "r2SCAN": 0.709, "PBEsol": 0.931, "RPBE": 0.381, "r2SCAN+rVV10": 1.12}, {"member": "Y", "note": "r²SCAN gives the unstrained Y moments of up to 0.39 μB, which lower it by 30 meV an atom. It isn't a ferromagnet, so that was taken as the functional's error, and its own atoms were given no moments.", "r2SCAN": 2.22, "PBEsol": 2.22, "RPBE": 1.866, "r2SCAN+rVV10": 2.44}, {"member": "Zr", "note": "From either of two starts, a single point for PBEsol's value kept under half the moments of the state that it repeats, so it may be another magnetic state's. From either of two starts, a single point for RPBE's value kept under half the moments of the state that it repeats, so it may be another magnetic state's. r²SCAN gave the host's atoms at the faces moments of up to 0.4 μB, though the crystal isn't a magnet. It tends to overstate metals' magnetism.", "r2SCAN": 3.43, "PBEsol": 3.54, "RPBE": 3.02, "r2SCAN+rVV10": 3.79}, {"member": "Ru", "r2SCAN": 5.7, "PBEsol": 6.09, "RPBE": 4.84, "r2SCAN+rVV10": 6.5}, {"member": "Cd", "r2SCAN": 0.565, "PBEsol": 0.677, "RPBE": 0.273, "r2SCAN+rVV10": 0.929}, {"member": "Hf", "note": "From either of two starts, a single point for PBEsol's value kept under half the moments of the state that it repeats, so it may be another magnetic state's. From either of two starts, a single point for RPBE's value kept under half the moments of the state that it repeats, so it may be another magnetic state's. r²SCAN gave the host's atoms at the faces moments of up to 0.47 μB, though the crystal isn't a magnet. It tends to overstate metals' magnetism.", "r2SCAN": 3.86, "PBEsol": 3.81, "RPBE": 3.27, "r2SCAN+rVV10": 4.28}, {"member": "Re", "note": "In r²SCAN this structure is unstable, or nearly so, even with no load: its lowest phonon is 0.86i THz at q = (0.667, -0.333, 0.5), and its stiffness's least eigenvalue 165 GPa. So the values are those of a crystal that may distort only as far as its cell and symmetry allow. The clean slab's relaxation reaches its held middle, whose bonds changed by up to 1.5% and whose forces reach 0.6 eV/Å. So a thicker slab may give a lower work. The real crystal is stable. ", "r2SCAN": 5.62, "PBEsol": 6.0, "RPBE": 4.95, "r2SCAN+rVV10": 6.42}, {"member": "Os", "r2SCAN": 6.45, "PBEsol": 6.8, "RPBE": 5.59, "r2SCAN+rVV10": 7.31}], "agreement": {"margin": 0.03, "all methods": {"on_each_member's_sign": {"agree": 13, "disagree": 0}, "on_each_pair's_order": {"agree": 76, "disagree": 2}}, "PBEsol against r2SCAN": {"on_each_member's_sign": {"agree": 13, "disagree": 0}, "on_each_pair's_order": {"agree": 77, "disagree": 1}, "mean_difference": 0.224, "mean_absolute_difference_as_percent_of_the_mean_size": 6.8, "mean_absolute_difference_in_changes_between_members_as_percent_of_their_mean_size": 11.1}, "RPBE against r2SCAN": {"on_each_member's_sign": {"agree": 13, "disagree": 0}, "on_each_pair's_order": {"agree": 76, "disagree": 1, "too_close_to_tell": 1}, "mean_difference": -0.489, "mean_absolute_difference_as_percent_of_the_mean_size": 14.3, "mean_absolute_difference_in_changes_between_members_as_percent_of_their_mean_size": 10.6}, "r2SCAN+rVV10 against r2SCAN": {"on_each_member's_sign": {"agree": 13, "disagree": 0}, "on_each_pair's_order": {"agree": 78, "disagree": 0}, "mean_difference": 0.468, "mean_absolute_difference_as_percent_of_the_mean_size": 13.7, "mean_absolute_difference_in_changes_between_members_as_percent_of_their_mean_size": 12.0}}}, {"quantity": "the rigid work of separation, in J/m²", "methods_and_checks": [{"for": ["Be", "Mg", "Sc", "Ti", "Zn", "Y", "Zr", "Ru", "Cd", "Hf", "Re", "Os"], "about": "The work of separation is the energy to part the crystal at a cut, per unit area, and so is the sum of the two new faces' energies. The rigid one moves the two sides apart with no atom relaxed, and the traction is its slope with the opening. r²SCAN relaxed a member in VASP 6.6.1 (a patched build), and any other functional is a single point on its structures, strained to its own lattice but for HSE06 and r²SCAN+rVV10. The main method missed its check against published measurements, most of them taken from abstracts or at second hand: Griffith's toughness was off by 64% (1.3 MPa√m) at the median of 12 measured planes of metallic crystals, and too low in 9, as plastic flow adds to the real one, and the order was right in 60% of the pairs whose measurements differ by over 30%. The plane of lowest toughness was one that is seen to cleave most readily in 36 of 47 crystals."}, {"for": ["Co"], "about": "The work of separation is the energy to part the crystal at a cut, per unit area, and so is the sum of the two new faces' energies. The rigid one moves the two sides apart with no atom relaxed, and the traction is its slope with the opening. PBEsol relaxed a member in VASP 6.6.1 (a patched build), and any other functional is a single point on its structures, strained to its own lattice but for HSE06 and r²SCAN+rVV10. The main method missed its check against published measurements, most of them taken from abstracts or at second hand: Griffith's toughness was off by 64% (1.3 MPa√m) at the median of 12 measured planes of metallic crystals, and too low in 9, as plastic flow adds to the real one, and the order was right in 60% of the pairs whose measurements differ by over 30%. The plane of lowest toughness was one that is seen to cleave most readily in 36 of 47 crystals."}], "members": [{"member": "Be", "r2SCAN": 3.68, "PBEsol": 3.94, "RPBE": 3.3, "r2SCAN+rVV10": 4.04}, {"member": "Mg", "r2SCAN": 1.22, "PBEsol": 1.232, "RPBE": 0.988, "r2SCAN+rVV10": 1.385}, {"member": "Sc", "note": "r²SCAN gives the unstrained Sc moments of up to 0.26 μB, which lower it by 31 meV an atom. It isn't a ferromagnet, so that was taken as the functional's error, and its own atoms were given no moments.", "r2SCAN": 2.79, "PBEsol": 2.82, "RPBE": 2.37, "r2SCAN+rVV10": 3.03}, {"member": "Ti", "note": "From either of two starts, a single point for PBEsol's value kept under half the moments of the state that it repeats, so it may be another magnetic state's. In r²SCAN this structure is unstable, or nearly so, even with no load: its lowest phonon is 0.85i THz at q = (0.667, -0.333, 0.5), and its stiffness's least eigenvalue 52 GPa. So the values are those of a crystal that may distort only as far as its cell and symmetry allow. r²SCAN gave the host's atoms at the faces moments of up to 0.83 μB, though the crystal isn't a magnet. It tends to overstate metals' magnetism. Real hcp Ti is stable, but its calculated phonon at H is slightly imaginary. ", "r2SCAN": 4.1, "PBEsol": 4.55, "RPBE": 3.75, "r2SCAN+rVV10": 4.5}, {"member": "Co", "PBEsol": 5.15, "r2SCAN": 4.56, "RPBE": 3.86, "r2SCAN+rVV10": 5.26}, {"member": "Zn", "r2SCAN": 0.72, "PBEsol": 0.926, "RPBE": 0.396, "r2SCAN+rVV10": 1.167}, {"member": "Y", "note": "r²SCAN gives the unstrained Y moments of up to 0.39 μB, which lower it by 30 meV an atom. It isn't a ferromagnet, so that was taken as the functional's error, and its own atoms were given no moments.", "r2SCAN": 2.22, "PBEsol": 2.23, "RPBE": 1.879, "r2SCAN+rVV10": 2.45}, {"member": "Zr", "note": "From either of two starts, a single point for PBEsol's value kept under half the moments of the state that it repeats, so it may be another magnetic state's. From either of two starts, a single point for RPBE's value kept under half the moments of the state that it repeats, so it may be another magnetic state's. r²SCAN gave the host's atoms at the faces moments of up to 0.4 μB, though the crystal isn't a magnet. It tends to overstate metals' magnetism.", "r2SCAN": 3.53, "PBEsol": 3.71, "RPBE": 3.17, "r2SCAN+rVV10": 3.9}, {"member": "Ru", "r2SCAN": 5.88, "PBEsol": 6.25, "RPBE": 4.99, "r2SCAN+rVV10": 6.7}, {"member": "Cd", "r2SCAN": 0.566, "PBEsol": 0.676, "RPBE": 0.272, "r2SCAN+rVV10": 0.935}, {"member": "Hf", "note": "From either of two starts, a single point for PBEsol's value kept under half the moments of the state that it repeats, so it may be another magnetic state's. From either of two starts, a single point for RPBE's value kept under half the moments of the state that it repeats, so it may be another magnetic state's. r²SCAN gave the host's atoms at the faces moments of up to 0.47 μB, though the crystal isn't a magnet. It tends to overstate metals' magnetism.", "r2SCAN": 4.05, "PBEsol": 4.05, "RPBE": 3.49, "r2SCAN+rVV10": 4.47}, {"member": "Re", "note": "In r²SCAN this structure is unstable, or nearly so, even with no load: its lowest phonon is 0.86i THz at q = (0.667, -0.333, 0.5), and its stiffness's least eigenvalue 165 GPa. So the values are those of a crystal that may distort only as far as its cell and symmetry allow. The clean slab's relaxation reaches its held middle, whose bonds changed by up to 1.5% and whose forces reach 0.6 eV/Å. So a thicker slab may give a lower work. The real crystal is stable. ", "r2SCAN": 6.16, "PBEsol": 6.46, "RPBE": 5.41, "r2SCAN+rVV10": 6.96}, {"member": "Os", "r2SCAN": 6.67, "PBEsol": 7.0, "RPBE": 5.78, "r2SCAN+rVV10": 7.55}], "agreement": {"margin": 0.03, "all methods": {"on_each_member's_sign": {"agree": 13, "disagree": 0}, "on_each_pair's_order": {"agree": 77, "disagree": 0, "too_close_to_tell": 1}}, "PBEsol against r2SCAN": {"on_each_member's_sign": {"agree": 13, "disagree": 0}, "on_each_pair's_order": {"agree": 78, "disagree": 0}, "mean_difference": 0.219, "mean_absolute_difference_as_percent_of_the_mean_size": 6.2, "mean_absolute_difference_in_changes_between_members_as_percent_of_their_mean_size": 9.2}, "RPBE against r2SCAN": {"on_each_member's_sign": {"agree": 13, "disagree": 0}, "on_each_pair's_order": {"agree": 78, "disagree": 0}, "mean_difference": -0.499, "mean_absolute_difference_as_percent_of_the_mean_size": 14.1, "mean_absolute_difference_in_changes_between_members_as_percent_of_their_mean_size": 11.0}, "r2SCAN+rVV10 against r2SCAN": {"on_each_member's_sign": {"agree": 13, "disagree": 0}, "on_each_pair's_order": {"agree": 77, "disagree": 0, "too_close_to_tell": 1}, "mean_difference": 0.477, "mean_absolute_difference_as_percent_of_the_mean_size": 13.4, "mean_absolute_difference_in_changes_between_members_as_percent_of_their_mean_size": 11.6}}}, {"quantity": "the peak of the rigid traction, in GPa", "methods_and_checks": [{"for": ["Be", "Mg", "Sc", "Ti", "Zn", "Y", "Zr", "Ru", "Cd", "Hf", "Re", "Os"], "about": "The work of separation is the energy to part the crystal at a cut, per unit area, and so is the sum of the two new faces' energies. The rigid one moves the two sides apart with no atom relaxed, and the traction is its slope with the opening. r²SCAN relaxed a member in VASP 6.6.1 (a patched build), and any other functional is a single point on its structures, strained to its own lattice but for HSE06 and r²SCAN+rVV10. The main method missed its check against published measurements, most of them taken from abstracts or at second hand: Griffith's toughness was off by 64% (1.3 MPa√m) at the median of 12 measured planes of metallic crystals, and too low in 9, as plastic flow adds to the real one, and the order was right in 60% of the pairs whose measurements differ by over 30%. The plane of lowest toughness was one that is seen to cleave most readily in 36 of 47 crystals."}, {"for": ["Co"], "about": "The work of separation is the energy to part the crystal at a cut, per unit area, and so is the sum of the two new faces' energies. The rigid one moves the two sides apart with no atom relaxed, and the traction is its slope with the opening. PBEsol relaxed a member in VASP 6.6.1 (a patched build), and any other functional is a single point on its structures, strained to its own lattice but for HSE06 and r²SCAN+rVV10. The main method missed its check against published measurements, most of them taken from abstracts or at second hand: Griffith's toughness was off by 64% (1.3 MPa√m) at the median of 12 measured planes of metallic crystals, and too low in 9, as plastic flow adds to the real one, and the order was right in 60% of the pairs whose measurements differ by over 30%. The plane of lowest toughness was one that is seen to cleave most readily in 36 of 47 crystals."}], "members": [{"member": "Be", "r2SCAN": 39.1, "PBEsol": 38.2, "RPBE": 34.8, "r2SCAN+rVV10": 39.4}, {"member": "Mg", "r2SCAN": 7.74, "PBEsol": 6.96, "RPBE": 6.2, "r2SCAN+rVV10": 7.95}, {"member": "Sc", "note": "r²SCAN gives the unstrained Sc moments of up to 0.26 μB, which lower it by 31 meV an atom. It isn't a ferromagnet, so that was taken as the functional's error, and its own atoms were given no moments.", "r2SCAN": 11.5, "PBEsol": 10.9, "RPBE": 9.59, "r2SCAN+rVV10": 12.0}, {"member": "Ti", "note": "From either of two starts, a single point for PBEsol's value kept under half the moments of the state that it repeats, so it may be another magnetic state's. In r²SCAN this structure is unstable, or nearly so, even with no load: its lowest phonon is 0.85i THz at q = (0.667, -0.333, 0.5), and its stiffness's least eigenvalue 52 GPa. So the values are those of a crystal that may distort only as far as its cell and symmetry allow. r²SCAN gave the host's atoms at the faces moments of up to 0.83 μB, though the crystal isn't a magnet. It tends to overstate metals' magnetism. Real hcp Ti is stable, but its calculated phonon at H is slightly imaginary. ", "r2SCAN": 23.6, "PBEsol": 23.2, "RPBE": 20.2, "r2SCAN+rVV10": 24.5}, {"member": "Co", "PBEsol": 36.3, "r2SCAN": 34.6, "RPBE": 28.7, "r2SCAN+rVV10": 36.6}, {"member": "Zn", "r2SCAN": 4.1, "PBEsol": 6.04, "RPBE": 3.25, "r2SCAN+rVV10": 5.46}, {"member": "Y", "note": "r²SCAN gives the unstrained Y moments of up to 0.39 μB, which lower it by 30 meV an atom. It isn't a ferromagnet, so that was taken as the functional's error, and its own atoms were given no moments.", "r2SCAN": 8.34, "PBEsol": 8.31, "RPBE": 7.12, "r2SCAN+rVV10": 8.76}, {"member": "Zr", "note": "From either of two starts, a single point for PBEsol's value kept under half the moments of the state that it repeats, so it may be another magnetic state's. From either of two starts, a single point for RPBE's value kept under half the moments of the state that it repeats, so it may be another magnetic state's. r²SCAN gave the host's atoms at the faces moments of up to 0.4 μB, though the crystal isn't a magnet. It tends to overstate metals' magnetism.", "r2SCAN": 18.4, "PBEsol": 18.3, "RPBE": 16.0, "r2SCAN+rVV10": 19.2}, {"member": "Ru", "r2SCAN": 39.7, "PBEsol": 42.3, "RPBE": 34.9, "r2SCAN+rVV10": 42.1}, {"member": "Cd", "r2SCAN": 3.2, "PBEsol": 4.17, "RPBE": 2.03, "r2SCAN+rVV10": 4.3}, {"member": "Hf", "note": "From either of two starts, a single point for PBEsol's value kept under half the moments of the state that it repeats, so it may be another magnetic state's. From either of two starts, a single point for RPBE's value kept under half the moments of the state that it repeats, so it may be another magnetic state's. r²SCAN gave the host's atoms at the faces moments of up to 0.47 μB, though the crystal isn't a magnet. It tends to overstate metals' magnetism.", "r2SCAN": 21.5, "PBEsol": 20.5, "RPBE": 18.1, "r2SCAN+rVV10": 22.5}, {"member": "Re", "note": "In r²SCAN this structure is unstable, or nearly so, even with no load: its lowest phonon is 0.86i THz at q = (0.667, -0.333, 0.5), and its stiffness's least eigenvalue 165 GPa. So the values are those of a crystal that may distort only as far as its cell and symmetry allow. The clean slab's relaxation reaches its held middle, whose bonds changed by up to 1.5% and whose forces reach 0.6 eV/Å. So a thicker slab may give a lower work. The real crystal is stable. ", "r2SCAN": 44.3, "PBEsol": 45.8, "RPBE": 40.4, "r2SCAN+rVV10": 46.5}, {"member": "Os", "r2SCAN": 49.0, "PBEsol": 50.6, "RPBE": 43.7, "r2SCAN+rVV10": 51.5}], "agreement": {"margin": 0.3, "all methods": {"on_each_member's_sign": {"agree": 13, "disagree": 0}, "on_each_pair's_order": {"agree": 77, "disagree": 0, "too_close_to_tell": 1}}, "PBEsol against r2SCAN": {"on_each_member's_sign": {"agree": 13, "disagree": 0}, "on_each_pair's_order": {"agree": 78, "disagree": 0}, "mean_difference": 0.5, "mean_absolute_difference_as_percent_of_the_mean_size": 4.6, "mean_absolute_difference_in_changes_between_members_as_percent_of_their_mean_size": 7.7}, "RPBE against r2SCAN": {"on_each_member's_sign": {"agree": 13, "disagree": 0}, "on_each_pair's_order": {"agree": 77, "disagree": 0, "too_close_to_tell": 1}, "mean_difference": -3.08, "mean_absolute_difference_as_percent_of_the_mean_size": 13.1, "mean_absolute_difference_in_changes_between_members_as_percent_of_their_mean_size": 10.5}, "r2SCAN+rVV10 against r2SCAN": {"on_each_member's_sign": {"agree": 13, "disagree": 0}, "on_each_pair's_order": {"agree": 78, "disagree": 0}, "mean_difference": 1.21, "mean_absolute_difference_as_percent_of_the_mean_size": 5.1, "mean_absolute_difference_in_changes_between_members_as_percent_of_their_mean_size": 5.0}}}, {"quantity": "Griffith's toughness at its least, in MPa√m", "methods_and_checks": [{"for": ["Be", "Mg", "Sc", "Ti", "Zn", "Y", "Zr", "Ru", "Cd", "Hf", "Re", "Os"], "about": "The work of separation is the energy to part the crystal at a cut, per unit area, and so is the sum of the two new faces' energies. The rigid one moves the two sides apart with no atom relaxed, and the traction is its slope with the opening. r²SCAN relaxed a member in VASP 6.6.1 (a patched build), and any other functional is a single point on its structures, strained to its own lattice but for HSE06 and r²SCAN+rVV10. The main method missed its check against published measurements, most of them taken from abstracts or at second hand: Griffith's toughness was off by 64% (1.3 MPa√m) at the median of 12 measured planes of metallic crystals, and too low in 9, as plastic flow adds to the real one, and the order was right in 60% of the pairs whose measurements differ by over 30%. The plane of lowest toughness was one that is seen to cleave most readily in 36 of 47 crystals."}, {"for": ["Co"], "about": "The work of separation is the energy to part the crystal at a cut, per unit area, and so is the sum of the two new faces' energies. The rigid one moves the two sides apart with no atom relaxed, and the traction is its slope with the opening. PBEsol relaxed a member in VASP 6.6.1 (a patched build), and any other functional is a single point on its structures, strained to its own lattice but for HSE06 and r²SCAN+rVV10. The main method missed its check against published measurements, most of them taken from abstracts or at second hand: Griffith's toughness was off by 64% (1.3 MPa√m) at the median of 12 measured planes of metallic crystals, and too low in 9, as plastic flow adds to the real one, and the order was right in 60% of the pairs whose measurements differ by over 30%. The plane of lowest toughness was one that is seen to cleave most readily in 36 of 47 crystals."}], "members": [{"member": "Be", "r2SCAN": 1.17}, {"member": "Mg", "r2SCAN": 0.282}, {"member": "Sc", "note": "r²SCAN gives the unstrained Sc moments of up to 0.26 μB, which lower it by 31 meV an atom. It isn't a ferromagnet, so that was taken as the functional's error, and its own atoms were given no moments.", "r2SCAN": 0.466}, {"member": "Ti", "note": "From either of two starts, a single point for PBEsol's value kept under half the moments of the state that it repeats, so it may be another magnetic state's. In r²SCAN this structure is unstable, or nearly so, even with no load: its lowest phonon is 0.85i THz at q = (0.667, -0.333, 0.5), and its stiffness's least eigenvalue 52 GPa. So the values are those of a crystal that may distort only as far as its cell and symmetry allow. r²SCAN gave the host's atoms at the faces moments of up to 0.83 μB, though the crystal isn't a magnet. It tends to overstate metals' magnetism. Real hcp Ti is stable, but its calculated phonon at H is slightly imaginary. ", "r2SCAN": 0.79}, {"member": "Co", "PBEsol": 1.38}, {"member": "Zn", "r2SCAN": 0.223}, {"member": "Y", "note": "r²SCAN gives the unstrained Y moments of up to 0.39 μB, which lower it by 30 meV an atom. It isn't a ferromagnet, so that was taken as the functional's error, and its own atoms were given no moments.", "r2SCAN": 0.385}, {"member": "Zr", "note": "From either of two starts, a single point for PBEsol's value kept under half the moments of the state that it repeats, so it may be another magnetic state's. From either of two starts, a single point for RPBE's value kept under half the moments of the state that it repeats, so it may be another magnetic state's. r²SCAN gave the host's atoms at the faces moments of up to 0.4 μB, though the crystal isn't a magnet. It tends to overstate metals' magnetism.", "r2SCAN": 0.64}, {"member": "Ru", "r2SCAN": 1.82}, {"member": "Cd", "r2SCAN": 0.151}, {"member": "Hf", "note": "From either of two starts, a single point for PBEsol's value kept under half the moments of the state that it repeats, so it may be another magnetic state's. From either of two starts, a single point for RPBE's value kept under half the moments of the state that it repeats, so it may be another magnetic state's. r²SCAN gave the host's atoms at the faces moments of up to 0.47 μB, though the crystal isn't a magnet. It tends to overstate metals' magnetism.", "r2SCAN": 0.83}, {"member": "Re", "note": "In r²SCAN this structure is unstable, or nearly so, even with no load: its lowest phonon is 0.86i THz at q = (0.667, -0.333, 0.5), and its stiffness's least eigenvalue 165 GPa. So the values are those of a crystal that may distort only as far as its cell and symmetry allow. The clean slab's relaxation reaches its held middle, whose bonds changed by up to 1.5% and whose forces reach 0.6 eV/Å. So a thicker slab may give a lower work. The real crystal is stable. ", "r2SCAN": 1.76}, {"member": "Os", "r2SCAN": 2.23}]}]}